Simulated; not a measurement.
{"formula": "Cu2ZrSe2S", "space_group": "C2/m", "property": "electric field gradients and quadrupole couplings", "method": {"name": "r²SCAN", "program": "dft", "known_error": "In our tests on 74 crystals, 83 quadrupole couplings of various elements lay typically 10% from the measured ones, and within 25% four times in five, though small ones can be far off."}, "notes": ["The gradients are for atoms at rest. Vzz is the tensor's principal value of largest size. A coupling is the size of eQVzz/h, for the isotope's tabulated quadrupole moment Q (Stone, IAEA, INDC(NDS)-0833, 2021). A site's number counts its element's sites in the structure's order.", "The remaining notes are on the crystal's structure and ground state.", "r²SCAN puts Cu's and Ag's filled d levels too high, so such a compound's gap is typically 0.6 to 1.1 eV too narrow, and can close."], "caution": "Some of these results are doubtful; see the notes after them.", "structure": {"cell": {"a": 18.924, "b": 3.849, "c": 6.81, "beta": 96.5}, "sites": [["Cu", "4i", 0.0419, 0, 0.1677], ["Cu", "4i", 0.2906, 0, 0.5628], ["Zr", "4i", 0.3558, 0, 0.9564], ["Se", "4i", 0.2459, 0, 0.2183], ["Se", "4i", 0.4182, 0, 0.6383], ["S", "4i", 0.083, 0, 0.8566]], "relaxed_in": "r²SCAN", "starting_structure": "a calculated one from the Open Quantum Materials Database"}, "values": {"sites": {"Cu1": {"Vzz_1e21_V_per_m2": 3.05, "asymmetry": 0.27, "Vzz_axis": "at 19° to its shortest bond (to S)", "isotope": "63Cu", "quadrupole_coupling_size_MHz": 16.2, "highest_NQR_line_MHz": 8.21}, "Cu2": {"Vzz_1e21_V_per_m2": -3.5, "asymmetry": 0.74, "Vzz_axis": "towards a neighbouring Se", "isotope": "63Cu", "quadrupole_coupling_size_MHz": 18.6, "highest_NQR_line_MHz": 10.1}, "Zr": {"Vzz_1e21_V_per_m2": -3.95, "asymmetry": 0.98, "isotope": "91Zr", "quadrupole_coupling_size_MHz": 16.8, "highest_NQR_line_MHz": 4.46}, "Se1": {"Vzz_1e21_V_per_m2": -9.67, "asymmetry": 0.4}, "Se2": {"Vzz_1e21_V_per_m2": -12.7, "asymmetry": 0.47}, "S": {"Vzz_1e21_V_per_m2": 4.86, "asymmetry": 0.64, "isotope": "33S", "quadrupole_coupling_size_MHz": 8.15, "highest_NQR_line_MHz": 4.35}}}, "ground_state": {"method": "r²SCAN", "program": "dft", "energy_above_hull_meV_per_atom": 0, "magnetic_order": "none"}, "notes_on_the_results": {"notes": ["By Löwdin's projections, Cu1's d orbitals hold 9.73 electrons, and dxy + dx²−y² − (dxz + dyz)/2 − dz² is +0.06, with z along the axis of Vzz; Cu2's d orbitals hold 9.80 electrons, and dxy + dx²−y² − (dxz + dyz)/2 − dz² is −0.01, with z along the axis of Vzz. These counts move charge from anions to cations, so they compare only between sites with like neighbours, and to about 0.03 electron. A positive imbalance makes Vzz more positive, but uneven p orbitals, which aren't counted, often outweigh it.", "Where the asymmetry is near 1, Vzz's sign and axis say little."]}, "run_times": {"this_property": ["r²SCAN single point with electric field gradients (12 atoms, 160 k-points): 32 s on 4 vCPUs (AMD EPYC).", "r²SCAN single point (12 atoms, 160 k-points): 48 s on 4 vCPUs (AMD EPYC).", "Together these used 5.3 vCPU-minutes."]}}